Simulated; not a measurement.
{"formula": "Zn3In2Se6", "space_group": "R3", "property": "point defect", "of": {"defect": "interstitial H"}, "method": {"name": "HSE06 supercell at one k-point, with the atoms held where r²SCAN+rVV10 left them after a search in PBEsol, and corrected for its size", "program": "VASP 6.6.1, with our DFT code for the band gap and the permittivities, and pydefect 0.10.1 for the correction", "known_error": "Hydrogen's levels were 0.09 eV from measured ones on average in eight semiconductors."}, "notes": ["Charges from +1 to −1 were calculated, in a supercell of 55 atoms whose images lie 10.4 Å apart. There, at one mean-value k-point, away from Γ, VASP relaxed eleven defect structures with PBEsol, and then, with r²SCAN+rVV10, the best at each charge that the defect held. A relaxation stops, often at its first step in the second functional, once it is predicted to gain under 4 meV more in the first or 8 meV in the second, and that gain is counted. One that runs out of steps may have up to 50 meV left. The size correction (after Kumagai and Oba) uses a static permittivity of 9.7 to 11.1 by axis.", "Only its likeliest places were calculated, so a lower one may have been missed. Only the nearest neighbours are listed, so longer bonds may be left out.", "The remaining notes are on the crystal's structure and ground state.", "The gap in r²SCAN+rVV10 is typically 20 to 30% too narrow, by our tests."], "values": {"host_band_gap_eV": 1.88, "stable_charges": [1, -1], "transition_levels": [{"charges": "+1/-1", "above_valence_band_eV": 1.67, "below_conduction_band_eV": 0.22}]}, "structure": {"cell": {"a": 6.956, "c": 19.848}, "sites": [["Zn", "9b", 0.0016, 0.3139, 0], ["In", "3a", 0, 0, 0.1632], ["In", "3a", 0, 0, 0.4964], ["Se", "3a", 0, 0, 0.2957], ["Se", "3a", 0, 0, 0.6279], ["Se", "3a", 0, 0, 0.9503], ["Se", "9b", 0.0363, 0.3699, 0.456]], "relaxed_in": "r²SCAN+rVV10", "starting_structure": "a calculated one, made by putting other elements into a structure from the Materials Project or the Crystallography Open Database and relaxing it with the learned potential PET-OMat"}, "ground_state": {"method": "r²SCAN+rVV10", "program": "our DFT code", "energy_above_hull_meV_per_atom": 19, "magnetic_order": "none"}, "notes_on_the_results": {"notes": ["VASP then ran HSE06 on three of the defect's structures and on the perfect cell, with the atoms held. Those are the states that were stable in r²SCAN or might become so, and the hybrid hasn't tested any other charge. The valence-band top is the perfect cell's highest level, moved by r²SCAN's step from its k-point to the true top, and the gap of 1.9 eV is HSE06's by our DFT code.", "As the Fermi level rises through the gap, the defect's charge goes from +1 to −1. (+1/−1) lies 1.67 eV above the valence-band top and 0.22 eV below the conduction-band bottom. It takes more than one electron at once (negative U), and there the charge 0 lies 0.20 eV higher by a hydrogen-like estimate.", "Counting from the valence-band top, the study from r²SCAN+rVV10's energies, in the same gap, has (+1/−1) at 1.53 eV.", "At a charge of +1, it has 1 Se at 1.52 Å. At a charge of −1, it has 2 In at 1.92 Å."]}, "run_times": {"this_property": ["Our DFT code, r²SCAN single point, 2 runs (11 atoms): 11 s (50 k-points) and 24 s (162 k-points) on 4 vCPUs (AMD EPYC).", "Our DFT code, r²SCAN single point with band energies, 4 runs (11 atoms): from 11 s (50 k-points, bands at 3 k-points) to 28 s (81 k-points, bands at 4 k-points) on 4 vCPUs, summing to 77 s.", "Our DFT code, HSE06 single point (11 atoms, 4×4×4 k-mesh): 53 s on 16 vCPUs (AMD EPYC).", "Our DFT code, r²SCAN DFPT Γ-point phonons, permittivity and Born charges with their ground state (11 atoms, 98 k-points, further k-points of its own for the field's response): 72 s on 16 vCPUs (AMD EPYC).", "pydefect, finite-size charge corrections, 17 runs: 2 to 5 s each on 4 vCPUs, summing to 45 s.", "Its runs, timed or not, include those on the perfect crystal, and the semilocal search for the defect's structures."]}}